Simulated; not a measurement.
{"formula": "La2Zn5Al3", "space_group": "Ibam", "property": "orbital make-up of the electronic states", "method": {"name": "r²SCAN, with Löwdin's projections of the states", "program": "our DFT code", "known_error": "In our tests on 61 crystals, our DFT code and VASP agreed within 0.05 eV on a centre and 1 point on a share nine times in ten, but another choice of orbitals often changes a share by 10 to 60% of itself, and typically moves a centre by 0.1 eV, or by 0.3 for an early metal's d and 0.7 for a metal's p."}, "notes": ["Our DFT code projects the states on free atoms' orbitals, made orthogonal by Löwdin's method, and our own script averages over energy, so counts and shares are approximate.", "A shell's centre is the mean energy of the middle 80% of its filled states, over all its element's atoms, and its marks are the means around their 10% and 90% points. Its count includes its share of the bonds, so a formally empty shell has one too.", "In our tests against measurement (in arXiv:1505.05245 and arXiv:2007.11150), r²SCAN put the d states of Zn and Cd 1.6 to 3.2 eV too high.", "Energies are from the Fermi level, and states are counted down to −12 eV, or −17 for La 5d, Zn 3d and Al 3p. A shell may have gaps between its marks, so its centre is a mean and needn't be a level. Weight in a distant band can pull a mark far out, and the centre too.", "Densities of states are of both spins, and are converged to about 5%, except beside narrow peaks and in dips. Those at the Fermi level are averaged over about 0.1 eV, so beside a steep edge they take in its tail.", "The rest of the states lies in shells that aren't named, such as most elements' outer s, or in no orbital, as between the atoms. Most metals' empty p shells aren't projected on, so their neighbours' counts and shares take in part of that weight.", "The d shell of La is wide enough to take in part of the neighbours' states, so its weight in the filled states and at the Fermi level can be too high.", "The f shell of La is empty in the free atom, so its count is mixed in from other states, and its weight in the filled states and at the Fermi level depends much on the projection."], "structure": {"cell": {"a": 10.59, "b": 12.24, "c": 6.114}, "sites": [["La", "8j", 0.2443, 0.1249, 0], ["Zn", "4a", 0, 0, 0.25], ["Zn", "8g", 0, 0.2605, 0.25], ["Zn", "8j", 0.1365, 0.3762, 0], ["Al", "4b", 0.5, 0, 0.25], ["Al", "8j", 0.126, 0.8705, 0]], "relaxed_in": "r²SCAN", "starting_structure": "a calculated one from the Alexandria database"}, "values": {"filled_shells": {"La 5d": {"electrons_per_atom": 2.6, "centre_eV": -1.94, "lower_mark_eV": -6.1, "upper_mark_eV": -0.3}, "La 4f": {"electrons_per_atom": 0.1, "centre_eV": -1.49, "lower_mark_eV": -4.8, "upper_mark_eV": -0.2}, "Zn 3d": {"electrons_per_atom": 9.9, "centre_eV": -7.4, "lower_mark_eV": -7.8, "upper_mark_eV": -7.0}, "Al 3p": {"electrons_per_atom": 2.9, "centre_eV": -2.48, "lower_mark_eV": -6.8, "upper_mark_eV": -0.6}}, "states_at_the_fermi_level_per_eV_per_atom": 0.32, "mean_states_per_eV_per_atom_in_ranges_from_the_fermi_level": {"−1.5 to 0 eV": 0.57, "−0.3 to 0 eV": 0.39, "0 to 0.3 eV": 0.32, "0 to 1.5 eV": 0.29}, "shares_at_the_fermi_level_percent": {"La 5d": 44, "Al 3p": 28, "La 4f": 4, "Zn 3d": 2, "the rest": 23}, "states_at_the_fermi_level_per_eV_per_atom_of_its_element": {"La 5d": 0.7, "La 4f": 0.071, "Zn 3d": 0.01, "Al 3p": 0.29}}, "ground_state": {"method": "r²SCAN", "program": "our DFT code", "energy_above_hull_meV_per_atom": 17, "magnetic_order": "none"}, "notes_on_the_results": {"notes": ["Within 1.5 eV of the Fermi level the density of states, per eV and atom and averaged over about 0.1 eV, is highest (0.74) at −0.85 eV. It stays above half of that from −1.58 to −0.12 eV, which reaches beyond those 1.5 eV. Within 1.5 eV of the Fermi level it is lowest (0.20) at +0.65 eV."]}, "run_times": {"this_property": ["Our DFT code, r²SCAN single point with density of states (20 atoms, 7×7×7 k-mesh, 12×12×12 k-mesh for the density of states): 78 s on 16 vCPUs (AMD EPYC)."]}}